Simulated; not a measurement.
{"formula": "CrV4Se8", "space_group": "F-43m", "property": "magnetocrystalline anisotropy and orbital moments", "method": {"name": "r²SCAN with spin–orbit coupling, by second variation with a local stand-in for r²SCAN's exchange–correlation kernel in the spins' response", "program": "dft", "known_error": "We haven't tested its orbital moments against measurements."}, "notes": ["Orbital moments are means over a site's atoms, within atomic spheres, in second variation, and positive where parallel to the atom's spin.", "The finest k-mesh has 125 points, with 154 empty bands and a smearing of 0.1 eV.", "An element's sites are numbered as they come in the structure.", "The remaining notes are on the crystal's structure and ground state.", "Without a U, r²SCAN can turn an insulating sulfide or selenide with moments into a metal, as r²SCAN did GaV₄S₈ in our tests, though most such metals had no gap in HSE06 either.", "r²SCAN can give a metal moments that are too large, or that the real one lacks, and can choose the wrong order."], "caution": "The crystal's structure or ground state is in some doubt; see the notes after the results.", "structure": {"cell": {"a": 10.324}, "sites": [["Cr", "4a", 0, 0, 0], ["V", "16e", 0.3898, 0.3898, 0.3898], ["Se", "16e", 0.1361, 0.1361, 0.1361], ["Se", "16e", 0.627, 0.627, 0.627]], "relaxed_in": "r²SCAN", "starting_structure": "a calculated one from the Alexandria database"}, "values": {"anisotropy_constant_MJ_per_m3": null, "spin_magnetisation_T": 0.42, "orbital_moments_μB": {"spins along a": {"Cr": -0.007, "V": -0.021, "Se1": 0.006, "Se2": 0.006}}}, "ground_state": {"method": "r²SCAN", "program": "dft", "energy_above_hull_meV_per_atom": 74, "magnetic_order": "ferromagnetic"}, "notes_on_the_results": {"notes": ["Spin–orbit coupling is added to the collinear state by second variation. In r²SCAN the spin moments within atomic spheres are Cr 3.20, V 1.67, Se1 −0.16, Se2 −0.14 μB.", "The crystal and its order are cubic, so to second order in the coupling no direction is favoured. The fourth-order constant that is left isn't calculated. In a metal it is usually some hundredths of a MJ/m³, but can be much more where an atom has a large orbital moment.", "The remaining notes are on the crystal's structure and ground state.", "Another structure of this formula, one from our own calculations in space group C2/m, lies 61 meV per atom below the crystal.", "The Cr and V ions lie on a symmetry axis and, by a rough count from the net moment, may have their d level partly filled, and no run started from a Jahn–Teller distortion that alternates from ion to ion. So r²SCAN could have missed a gap that needs such a distortion, or an order of the orbitals or charges."]}, "run_times": {"this_property": ["r²SCAN single point with force-theorem magnetic anisotropy (13 atoms, 5×5×5 k-mesh, spin-polarised): 92 s on 4 vCPUs (AMD EPYC)."]}}